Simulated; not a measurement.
{"formula": "CaSnI", "space_group": "R-3m", "property": "refractive index and optical absorption", "method": {"name": "r²SCAN+rVV10 by independent particles, moved to HSE06's gap, without excitons, local fields, phonons or spin–orbit coupling", "program": "dft", "known_error": "In our tests on 54 crystals with direct gaps over 1.2 eV, it missed the refractive index measured below the gap by 3% on average, while Abbe numbers were about a quarter too high, and absorption near the edge was often only half the measured."}, "notes": ["Local fields would lower the index and the absorption most for light polarised perpendicular to its layers. In our tests on four layered semiconductors, that index less the one within the layers was 0.2 to 0.6 too high, so a large birefringence may be half the real one, and a small one many times too small or of the wrong sign. If p, d or f levels of I form a band edge, spin–orbit coupling mixes them, which can brighten a weak or forbidden transition, though not one that parity forbids.", "Coordinates of k are in the reciprocal axes of the conventional cell."], "caution": "Some of these results are doubtful; see the notes after them.", "structure": {"cell": {"a": 4.453, "c": 36.762}, "sites": [["Ca", "6c", 0, 0, 0.0717], ["Sn", "6c", 0, 0, 0.3509], ["I", "6c", 0, 0, 0.2136]], "relaxed_in": "r²SCAN+rVV10", "starting_structure": "a calculated one from the Alexandria database"}, "values": {"refractive_index_at_long_wavelengths": 2.99, "electronic_permittivity": 8.96, "refractive_index_at_589_nm": 3.86, "refractive_index_at_589_nm_by_polarisation": {"across c": 4.2, "along c": 3.13}, "birefringence_at_long_wavelengths": 0.441, "birefringence_at_589_nm": 1.068, "abbe_number": null, "onset_of_direct_absorption_at_1_per_μm_eV": 1.61, "onset_above_band_gap_eV": 0.68, "onset_of_direct_absorption_at_10_per_μm_eV": 1.97, "direct_absorption_at_589_nm_per_μm": 15, "efficiency_of_an_ideal_solar_cell_0.5_μm_thick_by_direct_absorption_percent": 15.3}, "ground_state": {"method": "r²SCAN+rVV10", "program": "dft", "energy_above_hull_meV_per_atom": 41, "magnetic_order": "none"}, "notes_on_the_results": {"notes": ["Every transition is moved up by 0.21 eV, which makes the least direct gap 1.35 eV, as in HSE06. The band gap in HSE06 is 0.94 eV, and without phonons nothing is absorbed between the two.", "The transition across r²SCAN+rVV10's least direct gap, at the zone-boundary point k = (0, 0, 1.5), is weak: its Kane energy 2|p|²/m is 0.37 eV, as a mean over polarisations (0.00 across c and 1.1 along c). The first transition at that point whose mean Kane energy is 1 eV or more lies 0.33 eV higher.", "The polarisations' onsets lie close together: their spread, from where one reaches 1 per μm to where all do, is 0.01 eV.", "Up to 8 eV, the mean ε₂, smoothed by 0.1 eV, has peaks of 17 at 3.2 eV and 9.4 at 4.7 eV.", "Light of 589 nm lies above the direct gap, so the index there is the real part of a complex one, which we haven't tested and which can change fast with the wavelength. The mean index doesn't rise from 656 nm to 486, where it is 3.71 and 3.60, so it has no Abbe number.", "Sunlight (AM1.5G) offers 51.5 mA/cm² above the band gap of 0.94 eV, of which a film 500 nm thick on a mirror, with no reflection at its front, absorbs 26.3 by direct transitions. With only the radiative loss of a perfect absorber with that gap, a film's efficiency would be 15.3%. With so indirect a gap a real film also absorbs with a phonon's help, as silicon does, and could be far more efficient.", "Spin–orbit coupling, which is left out, narrows the least direct gap by 0.13 eV, and may move the onsets by as much.", "The onsets share the error of HSE06's gap. In our tests on 27 semiconductors to which it gave under 1 eV, HSE06 missed the measured gap by 0.2 eV on average.", "The remaining notes are on the crystal's structure and ground state.", "At its size, the gap in r²SCAN+rVV10 is typically 20 to 40% too narrow, by our tests, and can be under half the real one."]}, "run_times": {"this_property": ["HSE06 single point with band energies (6 atoms, 100 k-points, bands at 4 k-points): 37 s on 16 vCPUs (Intel Xeon).", "r²SCAN+rVV10 single point with independent-particle optics (6 atoms, 169 k-points, 88 bands, k·p interpolation between the k-points): 51 s on 4 vCPUs (Intel Xeon).", "r²SCAN+rVV10 single point with independent-particle optics (6 atoms, 169 k-points, 1 k-point for the optics, 21 empty bands): 26 s on 4 vCPUs (Intel Xeon).", "Together these used 15 vCPU-minutes."]}}